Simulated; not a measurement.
{"material": "amorphous SiO₂/largely crystalline HfO₂ with an oxide layer of 75% P and 25% Dy", "family": "dipole layers between amorphous silica and largely crystalline hafnia", "design": {"dopant": "Dy", "codopant": "P", "share": 75}, "added_cations_1e14_per_cm2": {"Dy": 1.81, "P": 5.44}, "method": "Learned potentials made this structure. NEP89 quenched the two films, and PET-MAD relaxed them, and then, with every mass set to 25 u, melted the middle of the stack at 5000 K, held it at 3200 K for 4.5 ps, cooled it to 1400 K in 9 ps and then to 100 K, and relaxed it. r²SCAN in our DFT code at 500 eV (PAW, Γ point, dipole correction) then relaxed it for up to 12 steps, towards 0.12 eV/Å. Atoms tagged 0 stayed where the potentials put them, and those tagged 2 moved as one body. The undoped stacks' and crystalline oxides' values were calculated beforehand in our DFT code, with the same PAW files. A threshold shift is the vacuum step of a blank, which is the same stack with a layer of HfO₂, less this stack's. The learned potential is poor for open 4f shells, so it melted Y in place of Dy, and only the DFT relaxation tells the two apart. There Dy is trivalent, with its 4f electrons held in the core, so their levels are left out of the gap. In trials with P alone, no chain of bonds joined the silica to the hafnia in 3 of 16 cells. The shift of such a cell is that of two separate faces with the oxide between them, and not of a bonded gate stack.", "check_against_measurements": "This method missed its check: for six elements, differences between mean shifts were 0.32 V off, where 0.25 was allowed and predicting no change gives 0.44. That supports a large change's direction, and not its size. The other quantities are unchecked. Measured with Dy alone, in other stacks: about −0.25 V from a 1 nm cap, of which an unknown share reached the interface (Van Elshocht et al., Journal of Vacuum Science and Technology B 27, 209, 2009). No measured shift was compared for P.", "limits": "There is no silicon channel, gate metal or fixed charge, and the layer was put at the interface by hand. The potentials have no explicit long-range electrostatics. PET-MAD's energies favour large dipoles more than r²SCAN's do, so it probably exaggerates differences between layers. The slab's free faces can set its gap. The melt's height is fixed by an assumed volume for each oxide, which the added thickness mostly repeats.", "note": "This is one small glass. Its step scatters from glass to glass by 0.6 to 1.2 V, depending on the layer, so only the mean of many is a prediction. A state's shares are as our DFT code divides it among the atoms, and another division would give other shares.", "caution": "Some of these results are doubtful; see the notes after them.", "zero_of_the_shifts": "The blank only adds HfO₂ to HfO₂, which should shift nothing, yet its vacuum step lies 0.26 ± 0.05 V from that of the stack with no layer, for an unknown cause. So the zero of these shifts is unsure by about that much, and those from the blank were mostly more negative than the measured ones.", "threshold_shift_of_all_cells_V": {"mean": -0.463, "standard_error": 0.103, "cells": 126, "mean_from_the_stack_with_no_layer": -0.189}, "r2SCAN": {"vacuum_step_hafnia_less_silica_eV": 2.951, "slab_gap_eV": 0.964, "highest_filled_state_shares": {"O": 0.95, "Si": 0.0, "Hf": 0.05, "P": 0.0, "Dy": 0.0}, "lowest_empty_state_shares": {"O": 0.61, "Si": 0.18, "Hf": 0.0, "P": 0.0, "Dy": 0.2}, "threshold_shift_V": -4.631, "largest_force_left_eV_per_angstrom": 0.111, "dopants": {"Dy": {"effective_coordination_number": 3.99, "oxygen_bond_angstrom": 2.189, "share_of_its_oxygens_on_Si": 0.38, "share_of_its_oxygens_on_Hf": 0.38}, "P": {"effective_coordination_number": 3.83, "oxygen_bond_angstrom": 1.537, "share_of_its_oxygens_on_Si": 0.27, "share_of_its_oxygens_on_Hf": 0.5}}, "Si_O_Si_bridges": 42, "oxygens_on_one_Si": 12, "O_O_bonds": 0}, "structure_from_the_learned_potentials": {"cell_angstrom": [10.5, 10.5, 30.0], "elements": "O O Si O O Si O Si Si O O O Si O O O O O O O O O O Si O O O O O Si Si O Si Si O O O O Si O O O O Si Si O Si Si Si O O Si Si O Si O O O Si O O O Si O Si O O Si O O O Si O O Hf O O O Hf O Hf O O O O O O Hf O O Hf O O O O O Hf O Hf O Hf O Hf O Hf Hf O Hf Hf Hf O Hf O O Hf O O Hf O Hf O Hf O O O O O O O O Hf Hf O Hf O O O O Hf O Hf O O O P O O O P O O O O O O Dy O P P P O O O O Dy O O P O O", "tags": "10111001000001111011110001100110010111100010001010000010110100100001101012122121121112211211112112221122221222212121212211221221111211122221121211111111111111111111111111", "positions_angstrom": [[6.938, 8.225, 11.352], [4.267, 9.809, 8.658], [9.629, 9.853, 12.219], [7.413, 2.334, 13.913], [9.073, 9.587, 10.68], [1.011, 0.326, 6.611], [6.202, 9.382, 6.738], [7.078, 9.141, 12.707], [4.406, 6.244, 7.08], [1.91, 1.123, 5.51], [3.037, 5.492, 7.47], [6.726, 3.792, 5.05], [10.164, 8.204, 6.498], [1.121, 6.336, 9.795], [8.641, 8.928, 13.162], [0.704, 9.532, 12.332], [6.045, 1.337, 9.814], [7.624, 4.59, 7.468], [2.24, 8.896, 10.228], [5.884, 8.727, 13.714], [9.402, 0.879, 12.672], [2.744, 0.924, 10.079], [8.337, 10.475, 7.728], [10.288, 6.881, 9.04], [7.386, 8.302, 8.777], [2.274, 3.959, 9.3], [6.882, 0.222, 12.42], [5.408, 3.419, 7.332], [9.9, 5.67, 8.034], [2.052, 8.85, 11.833], [4.307, 8.532, 13.719], [10.489, 1.35, 7.316], [3.357, 1.663, 6.036], [1.873, 5.085, 10.411], [8.288, 2.269, 6.397], [0.003, 5.304, 15.49], [3.026, 9.679, 17.462], [2.063, 4.259, 17.037], [8.112, 8.32, 10.231], [9.252, 4.658, 5.546], [2.946, 2.609, 7.317], [0.332, 9.541, 5.885], [3.428, 9.3, 12.585], [2.288, 4.052, 7.646], [7.985, 3.82, 6.078], [8.599, 2.178, 9.032], [7.274, 2.327, 9.981], [4.647, 9.438, 7.117], [2.752, 10.099, 9.212], [0.233, 6.815, 5.863], [1.908, 10.267, 7.835], [6.268, 4.406, 8.321], [8.918, 1.454, 7.635], [4.84, 5.424, 5.714], [7.891, 1.493, 12.665], [10.433, 8.205, 8.113], [7.863, 5.323, 15.924], [7.833, 2.534, 11.451], [7.622, 9.087, 7.392], [9.163, 7.07, 10.18], [4.16, 0.255, 6.264], [5.475, 5.844, 8.288], [7.673, 2.154, 15.496], [4.175, 7.852, 6.87], [10.364, 5.351, 6.502], [8.543, 8.26, 6.339], [1.026, 4.237, 6.645], [9.228, 4.501, 16.104], [3.252, 5.728, 11.157], [4.233, 2.712, 5.12], [6.433, 3.8, 9.776], [5.255, 3.833, 5.735], [8.01, 0.736, 21.107], [6.776, 0.772, 24.889], [9.507, 4.357, 19.786], [6.78, 4.272, 24.899], [1.525, 0.77, 24.89], [8.443, 9.049, 19.997], [2.821, 9.513, 24.521], [7.392, 8.746, 16.742], [6.743, 5.789, 20.791], [9.547, 2.52, 23.13], [5.781, 1.948, 19.116], [8.154, 4.284, 21.263], [6.024, 7.686, 21.37], [9.218, 7.772, 24.942], [6.825, 6.019, 22.938], [4.375, 0.52, 18.606], [5.628, 4.2, 21.298], [6.821, 9.522, 22.932], [6.969, 2.531, 20.794], [0.498, 9.587, 19.329], [0.447, 7.705, 21.315], [2.952, 8.06, 20.857], [6.826, 2.529, 22.936], [0.387, 4.03, 21.227], [9.951, 7.807, 19.557], [1.573, 6.016, 22.938], [2.823, 2.516, 24.524], [6.777, 7.773, 24.891], [6.61, 9.597, 20.847], [8.506, 6.336, 19.742], [8.073, 9.519, 24.516], [4.293, 9.515, 23.13], [0.159, 0.77, 23.416], [8.074, 2.518, 24.52], [3.726, 3.583, 18.827], [8.074, 6.019, 24.523], [2.822, 6.014, 24.525], [0.158, 7.769, 23.417], [3.967, 7.766, 24.948], [0.848, 5.958, 17.174], [3.971, 4.265, 24.95], [5.608, 0.846, 21.405], [5.408, 7.767, 23.42], [0.723, 5.985, 19.344], [4.296, 6.017, 23.137], [9.399, 0.513, 19.754], [1.525, 7.766, 24.893], [0.162, 4.27, 23.42], [2.936, 4.462, 21.154], [1.864, 9.715, 20.83], [9.218, 0.767, 24.941], [9.545, 9.52, 23.124], [4.145, 6.897, 13.311], [3.966, 0.761, 24.943], [1.576, 2.526, 22.936], [4.912, 5.346, 17.153], [6.997, 4.402, 18.968], [8.897, 2.469, 19.54], [2.127, 6.262, 20.829], [5.412, 4.269, 23.424], [9.896, 7.382, 17.576], [2.05, 2.778, 20.906], [0.423, 0.827, 21.251], [4.298, 2.519, 23.136], [1.572, 9.517, 22.934], [9.221, 4.267, 24.944], [5.407, 0.767, 23.418], [3.267, 6.355, 18.846], [5.654, 3.548, 17.89], [1.529, 4.269, 24.898], [5.76, 0.128, 17.054], [9.546, 6.019, 23.134], [2.966, 6.22, 12.62], [1.143, 4.255, 11.603], [8.124, 0.283, 18.079], [6.442, 2.756, 16.302], [2.083, 3.552, 12.73], [1.85, 7.272, 12.428], [1.353, 2.839, 18.947], [3.352, 3.125, 11.995], [2.557, 5.012, 13.468], [1.392, 2.704, 13.665], [2.954, 0.827, 20.202], [7.734, 6.709, 17.5], [3.654, 8.892, 15.137], [2.534, 3.128, 17.949], [7.237, 10.24, 16.956], [4.568, 6.479, 18.12], [9.667, 4.668, 17.71], [3.084, 1.871, 17.278], [4.514, 7.721, 17.097], [7.782, 0.513, 15.669], [4.176, 2.37, 10.116], [9.073, 2.911, 15.8], [5.248, 9.541, 19.432], [3.229, 8.485, 16.605], [2.089, 7.506, 16.453], [5.818, 6.749, 18.955]]}, "structure_after_r2SCAN": {"cell_angstrom": [10.5, 10.5, 30.0], "elements": "O O Si O O Si O Si Si O O O Si O O O O O O O O O O Si O O O O O Si Si O Si Si O O O O Si O O O O Si Si O Si Si Si O O Si Si O Si O O O Si O O O Si O Si O O Si O O O Si O O Hf O O O Hf O Hf O O O O O O Hf O O Hf O O O O O Hf O Hf O Hf O Hf O Hf Hf O Hf Hf Hf O Hf O O Hf O O Hf O Hf O Hf O O O O O O O O Hf Hf O Hf O O O O Hf O Hf O O O P O O O P O O O O O O Dy O P P P O O O O Dy O O P O O", "tags": "10111001000001111011110001100110010111100010001010000010110100100001101012122121121112211211112112221122221222212121212211221221111211122221121211111111111111111111111111", "positions_angstrom": [[6.957, 8.284, 11.35], [4.267, 9.809, 8.658], [9.677, 9.869, 12.192], [7.597, 2.327, 14.023], [9.128, 9.578, 10.64], [1.011, 0.326, 6.611], [6.202, 9.382, 6.738], [7.121, 9.162, 12.74], [4.406, 6.244, 7.08], [1.91, 1.123, 5.51], [3.037, 5.492, 7.47], [6.726, 3.792, 5.05], [10.164, 8.204, 6.498], [1.144, 6.356, 9.765], [8.698, 8.943, 13.124], [0.752, 9.568, 12.31], [6.043, 1.357, 9.839], [7.624, 4.59, 7.468], [2.316, 8.945, 10.28], [5.941, 8.69, 13.717], [9.459, 0.903, 12.588], [2.754, 0.991, 10.016], [8.337, 10.475, 7.728], [10.288, 6.881, 9.04], [7.386, 8.302, 8.777], [2.301, 3.989, 9.304], [6.931, 0.252, 12.48], [5.408, 3.419, 7.332], [9.9, 5.67, 8.034], [2.116, 8.878, 11.896], [4.366, 8.513, 13.829], [10.489, 1.35, 7.316], [3.357, 1.663, 6.036], [1.884, 5.113, 10.428], [8.288, 2.269, 6.397], [0.332, 5.2, 15.67], [3.322, 9.535, 17.665], [2.331, 4.067, 17.198], [8.126, 8.335, 10.238], [9.252, 4.658, 5.546], [2.946, 2.609, 7.317], [0.332, 9.541, 5.885], [3.472, 9.291, 12.685], [2.288, 4.052, 7.646], [7.985, 3.82, 6.078], [8.599, 2.178, 9.032], [7.288, 2.326, 10.022], [4.647, 9.438, 7.117], [2.765, 10.122, 9.222], [0.233, 6.815, 5.863], [1.908, 10.267, 7.835], [6.268, 4.406, 8.321], [8.918, 1.454, 7.635], [4.84, 5.424, 5.714], [7.958, 1.518, 12.736], [10.433, 8.205, 8.113], [8.185, 5.282, 16.09], [7.807, 2.548, 11.498], [7.622, 9.087, 7.392], [9.151, 7.057, 10.162], [4.16, 0.255, 6.264], [5.475, 5.844, 8.288], [7.922, 2.098, 15.623], [4.175, 7.852, 6.87], [10.364, 5.351, 6.502], [8.543, 8.26, 6.339], [1.026, 4.237, 6.645], [9.53, 4.428, 16.265], [3.26, 5.724, 11.192], [4.233, 2.712, 5.12], [6.462, 3.806, 9.77], [5.255, 3.833, 5.735], [8.341, 0.574, 21.272], [7.098, 0.618, 25.074], [9.789, 4.231, 19.963], [7.101, 4.118, 25.084], [1.847, 0.616, 25.075], [8.724, 8.928, 20.083], [3.142, 9.358, 24.706], [7.692, 8.673, 16.833], [7.02, 5.647, 20.968], [9.868, 2.366, 23.315], [6.115, 1.834, 19.291], [8.442, 4.147, 21.419], [6.338, 7.54, 21.534], [9.539, 7.618, 25.127], [7.146, 5.864, 23.122], [4.711, 0.39, 18.841], [5.937, 4.038, 21.458], [7.143, 9.368, 23.117], [7.281, 2.367, 21.004], [0.797, 9.437, 19.506], [0.738, 7.557, 21.489], [3.238, 7.877, 20.982], [7.147, 2.374, 23.12], [0.686, 3.886, 21.397], [10.239, 7.674, 19.735], [1.895, 5.862, 23.122], [3.145, 2.362, 24.708], [7.099, 7.619, 25.076], [6.934, 9.439, 21.028], [8.771, 6.224, 19.917], [8.394, 9.364, 24.701], [4.615, 9.36, 23.315], [0.481, 0.616, 23.601], [8.395, 2.364, 24.705], [4.031, 3.436, 18.97], [8.395, 5.865, 24.708], [3.143, 5.86, 24.71], [0.48, 7.615, 23.602], [4.288, 7.612, 25.132], [1.175, 5.811, 17.401], [4.293, 4.11, 25.134], [5.924, 0.689, 21.564], [5.729, 7.612, 23.605], [0.981, 5.815, 19.529], [4.617, 5.862, 23.322], [9.718, 0.392, 19.91], [1.846, 7.612, 25.078], [0.484, 4.115, 23.605], [3.232, 4.306, 21.282], [2.156, 9.537, 21.016], [9.539, 0.612, 25.126], [9.866, 9.366, 23.309], [4.163, 6.881, 13.338], [4.287, 0.607, 25.128], [1.897, 2.372, 23.121], [5.173, 5.197, 17.25], [7.3, 4.34, 19.083], [9.199, 2.338, 19.715], [2.387, 6.092, 21.032], [5.734, 4.114, 23.609], [10.18, 7.221, 17.758], [2.335, 2.618, 21.094], [0.733, 0.684, 21.418], [4.62, 2.364, 23.321], [1.893, 9.363, 23.118], [9.543, 4.113, 25.128], [5.729, 0.612, 23.602], [3.455, 6.229, 18.861], [5.954, 3.437, 18.083], [1.85, 4.115, 25.083], [6.063, 0.052, 17.202], [9.867, 5.865, 23.318], [2.969, 6.231, 12.666], [1.106, 4.31, 11.593], [8.465, 0.207, 18.155], [6.707, 2.69, 16.438], [1.973, 3.593, 12.78], [1.873, 7.293, 12.43], [1.67, 2.648, 19.12], [3.25, 3.112, 12.083], [2.506, 5.032, 13.49], [1.208, 2.762, 13.666], [3.269, 0.643, 20.395], [8.007, 6.641, 17.695], [3.802, 8.837, 15.265], [2.834, 2.95, 18.112], [7.535, 10.164, 17.073], [4.803, 6.33, 18.202], [9.969, 4.512, 17.864], [3.391, 1.703, 17.436], [4.765, 7.566, 17.138], [8.03, 0.454, 15.742], [4.198, 2.389, 10.298], [9.328, 2.853, 15.864], [5.622, 9.392, 19.553], [3.462, 8.364, 16.775], [2.309, 7.413, 16.583], [6.004, 6.616, 19.09]]}, "notes_on_the_results": {"known_limit": "Where our DFT code holds a lanthanide's 4f shell in the core, it uses pslibrary's PAW files with an added f projector. That projector was set by agreement with VASP, so a repeat in VASP isn't wholly independent. "}, "run_times": ["melt and quench of 2 cells with the learned potential PET-MAD, 64 runs (170 atoms): 3,767 to 6,128 s each on 4 vCPUs (AMD EPYC).", "r²SCAN relaxation in our DFT code, 128 runs (170 atoms): 126 to 942 s each on 16 vCPUs (AMD EPYC, Intel Xeon).", "HSE06 single point in our DFT code, 4 runs (170 atoms): 458 to 932 s each on 16 vCPUs (AMD EPYC, Intel Xeon)."]}